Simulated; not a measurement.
{"formula": "La2Ir2Sn", "space_group": "C2/c", "property": "orbital make-up of the electronic states", "method": {"name": "r²SCAN, with Löwdin's projections of the states", "program": "our DFT code", "known_error": "In our tests on 61 crystals, our DFT code and VASP agreed within 0.05 eV on a centre and 1 point on a share nine times in ten, but another choice of orbitals often changes a share by 10 to 60% of itself, and typically moves a centre by 0.1 eV, or by 0.3 for an early metal's d and 0.7 for a metal's p."}, "notes": ["Our DFT code projects the states on free atoms' orbitals, made orthogonal by Löwdin's method, and our own script averages over energy, so counts and shares are approximate.", "A shell's centre is the mean energy of the middle 80% of its filled states, over all its element's atoms, and its marks are the means around their 10% and 90% points. Its count includes its share of the bonds, so a formally empty shell has one too.", "Energies are from the Fermi level, and states are counted down to −12 eV, or −17 for La 5d, Sn 5s and Sn 5p. A shell may have gaps between its marks, so its centre is a mean and needn't be a level. Weight in a distant band can pull a mark far out, and the centre too.", "Densities of states are of both spins, and are converged to about 5%, except beside narrow peaks and in dips. Those at the Fermi level are averaged over about 0.1 eV, so beside a steep edge they take in its tail.", "The rest of the states lies in shells that aren't named, such as most elements' outer s, or in no orbital, as between the atoms. Most metals' empty p shells aren't projected on, so their neighbours' counts and shares take in part of that weight.", "The d shell of La is wide enough to take in part of the neighbours' states, so its weight in the filled states and at the Fermi level can be too high.", "The f shell of La is empty in the free atom, so its count is mixed in from other states, and its weight in the filled states and at the Fermi level depends much on the projection.", "These states are calculated without spin–orbit coupling, which would split Ir 5d and Sn 5p."], "structure": {"cell": {"a": 10.239, "b": 5.781, "c": 8.26, "beta": 103.8}, "sites": [["La", "8f", 0.1462, 0.1606, 0.1476], ["Ir", "8f", 0.1409, 0.3649, 0.495], ["Sn", "4e", 0, 0.6516, 0.25]], "relaxed_in": "r²SCAN", "starting_structure": "a calculated one from the Open Quantum Materials Database"}, "values": {"filled_shells": {"La 5d": {"electrons_per_atom": 2.1, "centre_eV": -2.71, "lower_mark_eV": -5.8, "upper_mark_eV": -0.5}, "La 4f": {"electrons_per_atom": 0.2, "centre_eV": -2.04, "lower_mark_eV": -3.8, "upper_mark_eV": -0.4}, "Ir 5d": {"electrons_per_atom": 8.0, "centre_eV": -2.66, "lower_mark_eV": -4.1, "upper_mark_eV": -1.2}, "Sn 5s": {"electrons_per_atom": 1.3, "centre_eV": -7.98, "lower_mark_eV": -8.7, "upper_mark_eV": -3.4}, "Sn 5p": {"electrons_per_atom": 2.7, "centre_eV": -2.99, "lower_mark_eV": -5.1, "upper_mark_eV": -0.7}}, "states_at_the_fermi_level_per_eV_per_atom": 0.56, "mean_states_per_eV_per_atom_in_ranges_from_the_fermi_level": {"−1.5 to 0 eV": 0.65, "−0.3 to 0 eV": 0.57, "0 to 0.3 eV": 0.68, "0 to 1.5 eV": 0.82}, "shares_at_the_fermi_level_percent": {"La 5d": 41, "Ir 5d": 31, "Sn 5p": 12, "La 4f": 5, "Sn 5s": 1, "the rest": 11}, "states_at_the_fermi_level_per_eV_per_atom_of_its_element": {"La 5d": 0.57, "La 4f": 0.068, "Ir 5d": 0.43, "Sn 5s": 0.029, "Sn 5p": 0.33}}, "ground_state": {"method": "r²SCAN", "program": "our DFT code", "energy_above_hull_meV_per_atom": 0, "magnetic_order": "none"}, "notes_on_the_results": {"notes": ["Within 1.5 eV of the Fermi level the density of states, per eV and atom and averaged over about 0.1 eV, is highest (1.23) at +0.85 eV. Within 1.5 eV of the Fermi level it is lowest (0.40) at −0.40 eV."]}, "run_times": {"this_property": ["Our DFT code, r²SCAN single point with density of states (10 atoms, 245 k-points, 1,352-point k-mesh for the density of states): 43 s on 16 vCPUs (AMD EPYC)."]}}